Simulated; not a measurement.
{"formula": "Rb4MnBr6", "space_group": "R-3c", "property": "a calculation that gave no result", "of": {"calculation": "magnetocrystalline anisotropy", "settings": {"functional": "r2SCAN", "self-consistent": false}}, "method": {"name": "magnetocrystalline anisotropy, for the crystal as relaxed in r²SCAN+U+rVV10 (U = 1.7 eV on Mn)", "program": "dft"}, "notes": ["The remaining notes are on the crystal's structure and ground state.", "In our tests on five chlorides and bromides, the gap in r²SCAN with a U was up to 1.5 eV too narrow.", "r²SCAN+U+rVV10 can choose the wrong magnetic order, or give one to a crystal that really has none."], "caution": "The crystal's structure or ground state is in some doubt; see the notes after the results.", "structure": {"cell": {"a": 12.842, "c": 16.158}, "sites": [["Rb", "6a", 0, 0, 0.25], ["Rb", "18e", 0.3738, 0, 0.25], ["Mn", "6b", 0, 0, 0], ["Br", "36f", 0.028, 0.1865, 0.4024]], "relaxed_in": "r²SCAN+U+rVV10 (U = 1.7 eV on Mn)", "starting_structure": "a calculated one from the Materials Cloud three-dimensional crystals database, as copied in the data set Massive Atomic Diversity"}, "ground_state": {"method": "r²SCAN+U+rVV10", "program": "dft", "energy_above_hull_meV_per_atom": 0, "magnetic_order": "antiferromagnetic", "kind_of_order_is_decided_in_this_method": false}, "notes_on_the_results": {"notes": ["The anisotropy is not settled, since the spins' response to spin–orbit coupling comes out unstable in second variation. Self-consistent runs, which don't need that response, weren't made. An unstable response may be the method's fault, or the calculated collinear order may be no minimum.", "The remaining notes are on the crystal's structure and ground state.", "The magnetic order is undecided, since the lowest states are too close to rank with confidence. The spins lie 7.9 Å or more apart and hardly couple, so they would be paramagnetic at all but the lowest temperatures.", "The gap depends on the order: in r²SCAN+U+rVV10 and on the same k-points, another state, with a net moment of 5.0 μB per formula unit, has a gap that is 0.18 eV narrower."]}, "run_times": {"this_calculation": ["r²SCAN single point with force-theorem magnetic anisotropy, stopped by an error, 3 runs (22 atoms, 3×3×3 k-mesh, spin-polarised): 58 s to 1.8 min each on 16 vCPUs (AMD EPYC), summing to 3.9 min.", "r²SCAN single point (22 atoms, 3×3×3 k-mesh, spin-polarised): 21 s on 16 vCPUs (AMD EPYC).", "pymatgen, Ewald sums of magnetic dipoles: 1 s on 4 vCPUs (AMD EPYC).", "Together these used 68 vCPU-minutes."]}}